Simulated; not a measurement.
{"formula": "Ni2PtCu3", "space_group": "R-3m", "property": "electric field gradients and quadrupole couplings", "method": {"name": "r²SCAN", "program": "our DFT code", "known_error": "These runs use our DFT code's usual PAW data, as the ground state did."}, "notes": ["The gradients are for atoms at rest. Vzz is the tensor's principal value of largest size. A coupling is the size of eQVzz/h, for the isotope's tabulated quadrupole moment Q (Stone, IAEA, INDC(NDS)-0833, 2021). A site's number counts its element's sites in the structure's order.", "Spin–orbit coupling is left out, which can move the gradients at and beside Pt. In our tests it moved some heavy elements' by next to nothing, and Bi's in Bi₂Se₃ by over half.", "We haven't compared a gradient at Pt with measurement, so the known error doesn't cover it.", "The gradients are those of the magnetic state, whose order, uneven filling of the orbitals or slight distortion can give a site a gradient or an asymmetry that the structure's symmetry forbids. Where it makes a site's atoms differ, the largest is given. An NQR line leaves out the hyperfine field of that order, which would split it.", "The remaining notes are on the crystal's structure and ground state.", "r²SCAN can give a metal moments that are too large, or that the real one lacks, and can choose the wrong order."], "caution": "Some of these results are doubtful; see the notes after them.", "values": {"sites": {"Ni1": {"Vzz_1e21_V_per_m2": -2.74, "asymmetry": 0.0, "isotope": "61Ni", "quadrupole_coupling_size_MHz": 10.7, "highest_NQR_line_MHz": 5.36}, "Ni2": {"Vzz_1e21_V_per_m2": -2.19, "asymmetry": 0.33, "isotope": "61Ni", "quadrupole_coupling_size_MHz": 8.58, "highest_NQR_line_MHz": 4.37}, "Pt": {"Vzz_1e21_V_per_m2": 1.52, "asymmetry": 0.0, "Vzz_axis": "along c"}, "Cu": {"Vzz_1e21_V_per_m2": 2.28, "asymmetry": 0.73, "isotope": "63Cu", "quadrupole_coupling_size_MHz": 12.1, "highest_NQR_line_MHz": 6.59}}}, "structure": {"cell": {"a": 5.115, "c": 18.914}, "sites": [["Ni", "3a", 0, 0, 0], ["Ni", "9e", 0.5, 0, 0], ["Pt", "6c", 0, 0, 0.2237], ["Cu", "18h", 0.1658, 0.8342, 0.5578]], "relaxed_in": "r²SCAN", "starting_structure": "a calculated one from the Alexandria database"}, "ground_state": {"method": "r²SCAN", "program": "our DFT code", "energy_above_hull_meV_per_atom": 64, "magnetic_order": "ferromagnetic", "kind_of_order_is_decided_in_this_method": false}, "notes_on_the_results": {"notes": ["By Löwdin's projections in our DFT code, Pt's d orbitals hold 9.21 electrons, and dxy + dx²−y² − (dxz + dyz)/2 − dz² is +0.01, with z along the axis of Vzz. These counts move charge from anions to cations, so they compare only between sites with like neighbours, and to about 0.03 electron. A positive imbalance makes Vzz more positive, but uneven p orbitals, which aren't counted, often outweigh it.", "The gradient at Pt is what is left of large parts that cancel.", "The gradient at Ni1 and Ni2 is less sure than the known error says. In our repeats of gradients over 0.3 × 10²¹ V/m² that passed our other checks, our DFT code's and VASP's sizes differed by over a quarter at 17 of 48 sites of Ni, against 4% of the sites of most other elements.", "At Ni1, Ni2 and Cu, a coarser mesh of k-points may change the gradient by up to a quarter, or by 0.04 × 10²¹ V/m² where it is small.", "The remaining notes are on the crystal's structure and ground state.", "The magnetic order is undecided, since the lowest states are too close to rank with confidence."]}, "run_times": {"this_property": ["Our DFT code, r²SCAN single point with electric field gradients (12 atoms, 1,600 k-points, spin-polarised): 93 s on 16 vCPUs (Intel Xeon).", "Our DFT code, r²SCAN single point with electric field gradients on a coarser k-mesh as a check (12 atoms, 675 k-points, spin-polarised): 2.2 min on 4 vCPUs (Intel Xeon).", "Our DFT code, r²SCAN single point (12 atoms, 784 k-points, spin-polarised): 49 s on 16 vCPUs (AMD EPYC).", "Together these used 47 vCPU-minutes."]}}